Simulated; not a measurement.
{"title": "The residual resistivity of Ru (hcp) with I on sites of Ru, 6.2 for each 100 of all its sites", "composition, at.%": {"Ru": 93.8, "I": 6.2}, "the perfect crystal": "Ru (hcp), P6_3/mmc (194)", "series": ["The residual resistivity of Ru (hcp) with I on sites of Ru", "The residual resistivity of Ru (hcp) with defects, about 6 for each 100 of all the crystal's sites", "The residual resistivity of metals with I on sites of the host, about 6 for each 100 of all the crystal's sites"], "method": "The Kubo–Greenwood formula, summed by our own script on the levels and velocities of plane-wave PAW DFT in VASP 6.6.1, in r²SCAN, PBEsol and LDA, all on structures that PBEsol relaxed at 400 eV on 2×2×2 k-points. Each method has one self-consistent run on each cell, on 8 other inequivalent k-points, at 400 eV, with a Gaussian smearing of 0.1 eV and the PBE PAW datasets Ru and I. The runs have no spin, and no moments were tried. A periodic cell conducts perfectly by itself, so each one's conductivity, as a mean over directions, was summed with an added scattering rate η of 0.1 to 0.5 eV (a Lorentzian's half width), and fitted to 1/(ρ + aη) + cη. The result is the cells' mean ρ, and the extrapolation is our own. The atoms are at rest, so it leaves out phonons, as well as grain boundaries, surfaces, spin–orbit coupling and localisation beyond the cell.", "structures found by": "Three supercells of different shapes each had 192 Ru sites. In each, 12 random Ru atoms were replaced by I. Each cell was shaken and relaxed on the learned potential PET-MAD, and PBEsol then relaxed its atoms and its cell. The disorder is frozen in, and wasn't annealed. We didn't calculate whether the crystal would hold so much, or would hold it in this form, so a real film may instead have other defects, clusters or a second phase.", "our tests": "We compared about 680 of our results with about 3 defects for each 100 sites, in PBEsol, with the dilute limit by another method and program, which they needn't match exactly. In hosts with ample carriers, about 530 defects with no spin gave a median of 0.99 times that limit, with four fifths between 0.78 and 1.22 times, and all between 0.3 and 2.5. Another 70 weak scatterers, whose limit is under 5 µΩ·cm, gave 0.8 to 2.3 times, and 34 that were run with spin 0.2 to 1.9. In semimetals and other hosts with few carriers, 46 gave 0.1 to 3.3 times. That leaves out the cases that we call unresolved and ten whose guests lay in another place, and no larger amount was compared. The functionals share these errors, so their spread is no bound on them.", "lab check": "This method narrowly passed its lab check on crystals. r²SCAN (or PBEsol, for three with moments) was off by a factor of 1.32 on average, where our limit for passing is 1.35, against the measured residual resistivities of 21 crystals with 2 to 26% of vacancies or solutes. It gave 0.6 to 1.3 times the measured value, but 3.5 times for one nitride whose perfect crystal is unstable. It put in the right order all ten pairs that differ only in amount, and whose measured values differ by over 20%. None had interstitials or exchanged atoms, and none was of NiAl, TiN, Ru, Mo, Rh or Ir.", "results": {"r²SCAN": {"the residual resistivity, in µΩ·cm": 57.5, "the same from each cell alone, µΩ·cm": [55.8, 57.3, 59.6], "the same from η of 0.2 to 0.6 eV, µΩ·cm": 58.1, "the same for the perfect crystal, which should give zero, µΩ·cm": 0.3, "states at the Fermi level, per eV and atom": 0.83, "the perfect crystal's states there": 0.83}, "PBEsol": {"the residual resistivity, in µΩ·cm": 56.9, "the same from each cell alone, µΩ·cm": [55.3, 56.7, 58.6], "the same from η of 0.2 to 0.6 eV, µΩ·cm": 57.5, "the same for the perfect crystal, which should give zero, µΩ·cm": 0.3, "states at the Fermi level, per eV and atom": 0.88, "the perfect crystal's states there": 0.85}, "LDA": {"the residual resistivity, in µΩ·cm": 56.4, "the same from each cell alone, µΩ·cm": [54.8, 56.3, 58.1], "the same from η of 0.2 to 0.6 eV, µΩ·cm": 56.9, "the same for the perfect crystal, which should give zero, µΩ·cm": 0.3, "states at the Fermi level, per eV and atom": 0.88, "the perfect crystal's states there": 0.86}}, "the methods' range, as % of their mean": 2, "the resistivity over the number of defects for each 100 of all the sites, µΩ·cm": {"r²SCAN": 9.2, "PBEsol": 9.1, "LDA": 9.0}, "each element's rough share of the states at the Fermi level within the atoms' spheres, in r²SCAN, %": {"Ru": 98, "I": 2}, "the relaxed cells, in PBEsol": {"density, g/cm³": 12.4, "the perfect crystal's density, g/cm³": 12.7, "swelling over the perfect crystal with as many sites, % by volume (unsure by 0.5 points or more)": 3.6, "the largest principal strain of any cell against the perfect crystal, at equal volumes, % (unsure by up to 2 points)": 0.6, "rms move of the atoms from their sites, Å": 0.08, "shortest and typical distance from an atom of the first element to the nearest of the second, Å": {"I–I": [3.06, 3.67], "I–Ru": [2.54, 2.65], "Ru–Ru": [2.53, 2.59]}}, "the first cell": {"vectors, Å": [[5.43, -9.414, -8.609], [10.839, -0.006, 8.603], [-5.417, -9.404, 8.606]], "atoms, Å": [["Ru", 1.33, -14.88, 1.1], ["Ru", 2.73, -15.68, 3.17], ["Ru", 0.01, -12.56, 1.11], ["Ru", 1.39, -13.34, 3.19], ["Ru", 1.43, -13.27, 7.59], ["Ru", -1.4, -10.14, 5.37], ["Ru", 0.0, -10.91, 7.57], ["Ru", -2.71, -7.91, 5.32], ["Ru", -1.31, -8.67, 7.54], ["Ru", 2.72, -17.29, 1.14], ["Ru", 4.09, -18.05, 3.23], ["Ru", 4.1, -14.9, 5.38], ["Ru", 5.46, -15.58, 7.52], ["Ru", 2.66, -12.55, 1.08], ["Ru", 4.03, -13.36, 3.3], ["Ru", 2.79, -12.54, 5.38], ["Ru", 4.09, -13.33, 7.54], ["Ru", 1.37, -10.24, 1.17], ["Ru", 2.72, -11.0, 3.26], ["Ru", 1.4, -10.13, 5.37], ["Ru", 2.67, -11.0, 7.46], ["Ru", 1.29, -10.17, 9.7], ["Ru", 2.71, -10.91, 11.87], ["Ru", -0.03, -7.89, 1.2], ["Ru", 1.35, -8.62, 3.24], ["Ru", 0.01, -7.86, 5.39], ["Ru", 1.37, -8.63, 7.53], ["Ru", 0.01, -7.84, 9.68], ["Ru", 1.38, -8.63, 11.83], ["Ru", -1.32, -5.53, 5.33], ["Ru", 0.1, -6.29, 7.52], ["Ru", 4.1, -14.98, 1.11], ["Ru", 5.43, -15.68, 3.23], ["Ru", 2.68, -12.54, -3.2], ["Ru", 4.03, -13.36, -1.14], ["Ru", 6.8, -14.91, 5.39], ["Ru", 8.15, -15.69, 7.52], ["Ru", 6.84, -13.38, 3.33], ["Ru", 5.43, -12.56, 5.37], ["Ru", 6.8, -13.34, 7.51], ["Ru", 5.48, -12.62, 9.67], ["Ru", 6.77, -13.31, 11.81], ["Ru", 3.99, -10.17, -3.34], ["Ru", 3.99, -10.1, 1.18], ["Ru", 5.42, -10.92, 3.33], ["Ru", 4.06, -10.19, 5.42], ["Ru", 5.47, -11.0, 7.48], ["Ru", 5.45, -11.0, 11.88], ["Ru", 2.73, -7.79, -3.35], ["Ru", 4.05, -8.59, -1.09], ["Ru", 2.75, -7.81, 1.18], ["Ru", 4.07, -8.62, 3.31], ["Ru", 2.7, -7.85, 5.38], ["Ru", 4.08, -8.59, 7.5], ["Ru", 2.68, -7.79, 9.69], ["Ru", 4.07, -8.6, 11.9], ["Ru", 8.14, -17.25, 5.37], ["Ru", 9.48, -18.03, 7.51], ["Ru", 1.38, -5.48, 1.15], ["Ru", 2.72, -6.27, 3.26], ["Ru", 1.36, -5.52, 5.35], ["Ru", 2.7, -6.29, 7.51], ["Ru", 6.84, -15.01, 1.08], ["Ru", 8.14, -15.7, 3.25], ["Ru", 0.03, -3.1, 1.03], ["Ru", 1.44, -3.93, 3.22], ["Ru", 5.47, -12.58, -3.26], ["Ru", 6.87, -13.44, -1.15], ["Ru", 9.49, -14.92, 9.65], ["Ru", 0.01, -15.68, 3.2], ["Ru", 8.15, -12.56, 5.42], ["Ru", 9.5, -13.35, 7.53], ["Ru", 8.14, -12.54, 9.66], ["Ru", -1.39, -13.34, 3.14], ["Ru", 6.76, -10.11, 1.14], ["Ru", 8.06, -11.03, 3.33], ["Ru", 6.79, -10.18, 5.41], ["Ru", 8.15, -10.97, 7.53], ["Ru", 6.86, -10.2, 9.69], ["Ru", 8.15, -10.98, 11.83], ["Ru", 6.78, -10.19, 13.97], ["Ru", -2.72, -10.97, 7.53], ["Ru", 5.43, -7.89, -3.36], ["Ru", 6.81, -8.6, -1.08], ["Ru", 5.41, -7.92, 1.19], ["Ru", 6.79, -8.62, 3.3], ["Ru", 5.43, -7.84, 5.4], ["Ru", 6.79, -8.63, 7.54], ["Ru", 5.47, -7.79, 9.7], ["Ru", 6.78, -8.63, 11.83], ["Ru", 5.44, -7.83, 13.99], ["Ru", -4.11, -8.67, 7.52], ["Ru", 4.01, -5.55, -3.35], ["Ru", 4.04, -5.46, 1.16], ["Ru", 5.38, -6.33, 3.25], ["Ru", 4.08, -5.5, 5.4], ["Ru", 5.43, -6.29, 7.54], ["Ru", 4.06, -5.51, 9.67], ["Ru", 5.4, -6.29, 11.84], ["Ru", 9.49, -14.91, 5.37], ["Ru", 10.77, -15.7, 7.53], ["Ru", -2.78, -12.52, 5.35], ["Ru", 3.99, -3.85, -1.01], ["Ru", 2.7, -3.12, 1.08], ["Ru", 3.99, -3.93, 3.25], ["Ru", 2.72, -3.15, 5.37], ["Ru", 4.07, -3.93, 7.53], ["Ru", 8.17, -12.64, 1.08], ["Ru", 9.5, -13.35, 3.25], ["Ru", 1.35, -0.77, 1.06], ["Ru", 2.71, -1.58, 3.18], ["Ru", 6.88, -10.16, -3.35], ["Ru", 8.14, -11.1, -1.11], ["Ru", 0.02, -17.24, 1.04], ["Ru", 6.76, -8.64, -5.44], ["Ru", 10.83, -12.57, 5.39], ["Ru", 1.32, -13.27, -1.08], ["Ru", 10.89, -11.04, 3.27], ["Ru", 9.49, -10.19, 5.36], ["Ru", 10.8, -11.08, 7.53], ["Ru", 9.47, -10.2, 9.67], ["Ru", -0.01, -10.96, 3.2], ["Ru", 8.09, -7.79, -3.35], ["Ru", 8.05, -7.76, 1.14], ["Ru", 9.47, -8.57, 3.27], ["Ru", 8.14, -7.84, 5.41], ["Ru", 9.42, -8.68, 7.52], ["Ru", 8.14, -7.86, 9.69], ["Ru", -1.36, -8.63, 3.24], ["Ru", 1.43, -14.95, 5.29], ["Ru", 8.19, -6.2, -1.1], ["Ru", 6.82, -5.48, 1.1], ["Ru", 8.17, -6.32, 3.26], ["Ru", 6.77, -5.54, 5.44], ["Ru", 8.04, -6.3, 7.56], ["Ru", 6.76, -5.51, 9.7], ["Ru", 8.07, -6.36, 11.85], ["Ru", 12.17, -14.89, 5.32], ["Ru", 5.4, -3.11, 1.01], ["Ru", 5.4, -3.14, 5.4], ["Ru", 6.77, -3.93, 7.49], ["Ru", 10.86, -12.67, 1.06], ["Ru", 12.14, -13.37, 3.21], ["Ru", -1.34, -10.19, 9.69], ["Ru", 5.41, -1.5, 3.22], ["Ru", 9.5, -10.26, -3.3], ["Ru", 10.9, -11.07, -1.12], ["Ru", 12.2, -10.25, 5.31], ["Ru", 2.71, -11.09, -1.05], ["Ru", 10.9, -7.76, 1.1], ["Ru", 12.2, -8.66, 3.21], ["Ru", 10.83, -7.85, 5.28], ["Ru", 9.5, -5.5, 1.09], ["Ru", 10.85, -6.26, 3.24], ["Ru", 9.43, -5.45, 5.32], ["Ru", 9.44, -5.5, 9.71], ["Ru", 0.06, -6.35, 3.24], ["Ru", 2.76, -12.56, 9.66], ["Ru", 9.58, -3.91, 3.22], ["Ru", 8.17, -3.1, 5.44], ["Ru", 9.45, -3.82, 7.55], ["Ru", 8.06, -3.1, 9.61], ["Ru", 6.77, -0.77, 5.37], ["Ru", 8.13, -1.55, 7.51], ["Ru", 12.27, -10.18, 1.03], ["Ru", 13.52, -10.93, 3.18], ["Ru", 5.5, -17.22, 5.3], ["Ru", 12.28, -8.63, -1.09], ["Ru", 13.55, -7.84, 1.07], ["Ru", 4.07, -8.62, -5.45], ["Ru", 6.78, -14.89, 9.69], ["Ru", 13.55, -6.28, 3.16], ["Ru", 12.24, -5.47, 5.29], ["Ru", 2.75, -6.19, -1.08], ["Ru", 10.85, -3.15, 5.38], ["Ru", 1.38, -3.84, -1.07], ["Ru", 4.07, -10.18, 13.97], ["Ru", 10.85, -1.54, 7.51], ["Ru", 14.9, -10.21, 1.04], ["Ru", 5.46, -10.9, -5.4], ["I", -0.01, -12.53, 5.39], ["I", 5.44, -12.66, 1.22], ["I", 5.45, -10.82, -1.27], ["I", 4.1, -10.18, 9.66], ["I", 5.41, -6.31, -1.06], ["I", 9.48, -10.33, 1.25], ["I", 9.49, -8.52, -1.24], ["I", 2.71, -15.7, -1.11], ["I", 6.78, -3.9, 3.25], ["I", 1.45, -8.79, -1.08], ["I", 10.77, -6.09, 7.52], ["I", -1.38, -3.89, 3.21]]}, "run_times": ["relaxations with the learned potential PET-MAD, and not DFT, 4 runs (192 atoms): 27 to 46 s each on 4 vCPUs (AMD EPYC, Intel Xeon).", "PBEsol relaxation, in VASP, 4 runs (192 atoms): 1,174 to 3,573 s each on 32 vCPUs (AMD EPYC, Intel Xeon).", "r²SCAN single point with optical matrix elements, in VASP, 6 runs (192 atoms): 1,785 to 5,818 s each on 32 vCPUs (AMD EPYC, Intel Xeon).", "PBEsol single point with optical matrix elements, in VASP, 6 runs (192 atoms): 1,512 to 3,173 s each on 32 vCPUs (AMD EPYC, Intel Xeon).", "LDA single point with optical matrix elements, in VASP, 6 runs (192 atoms): 1,938 to 3,872 s each on 32 vCPUs (AMD EPYC, Intel Xeon)."]}